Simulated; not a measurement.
{"formula": "La3BeAlS7", "space_group": "P6_3", "property": "surface energy and band edges", "of": {"face": "(1 0 -1 1)", "terminations": ["S, with half a plane of S at 0.29 Å and Al at 0.81 Å beneath it as cut", "S, with Be at 0.09 Å, half a plane of S at 0.36 Å, S at 0.46 Å and La at 0.77 Å beneath it as cut"]}, "method": {"name": "r²SCAN on a slab", "program": "dft"}, "notes": ["The cut isn't flat, but goes round some atoms.", "The cut breaks 11.9 La–S (2.97 to 3.67 Å), 2.8 Al–S (2.41 to 2.46 Å) and 1.8 Be–S (2.10 Å) bonds per nm², for the two new faces together.", "The slab's two sides differ, so its energy and stress are their means, and any pair of numbers is in the order of the terminations.", "The slab is bare and stoichiometric. A learned potential (PET-OMat) chose its cut.", "The remaining notes are on the crystal's structure and ground state.", "The gap in r²SCAN is typically 20 to 30% too narrow, by our tests."], "caution": "Some of these results are doubtful; see the notes after them.", "values": {"mean_surface_energy_J_per_m2": null, "ionisation_energy_eV": null, "electron_affinity_eV": null}, "structure": {"cell": {"a": 10.198, "c": 5.989}, "sites": [["La", "6c", 0.1411, 0.3916, 0], ["Be", "2b", "1/3", "2/3", 0.4126], ["Al", "2a", 0, 0, 0.2956], ["S", "2b", "1/3", "2/3", 0.7633], ["S", "6c", 0.0785, 0.2153, 0.5527], ["S", "6c", 0.1125, 0.5925, 0.2845]], "relaxed_in": "r²SCAN", "starting_structure": "a calculated one from the Materials Project", "slab": {"atoms": 120, "thickness_A": 24.8, "surface_cell": {"a": 10.2, "b": 11.83, "gamma": 64.5}}}, "ground_state": {"method": "r²SCAN", "program": "dft", "energy_above_hull_meV_per_atom": 66, "magnetic_order": "none"}, "notes_on_the_results": {"notes": ["As cut, the slab has an electric field inside, from a polar cut or from charge that passes between its sides, and it wasn't relaxed. Another termination of this face needn't have one. Such a field tilts a slab's levels, and makes its energy depend on its thickness. So its figures are unreliable, and none is given as a value.", "The remaining notes are on the crystal's structure and ground state.", "The crystal lies 66 meV per atom above another structure of this formula, one from the Materials Project in space group P6_3 too but with its atoms arranged differently."], "on_the_method": {"known_error": "None applies, since it gives no value."}}, "run_times": {"this_property": ["The learned potential PET-OMat, first guess at the structure, which DFT may not use (24 atoms): 8 s on 4 vCPUs (Intel Xeon).", "The learned potential PET-OMat, screening and relaxations of candidate slabs, 6 runs: from 1.7 min (at most 128 atoms, 1 face) to 5.7 min (at most 128 atoms, 13 faces) on 16 vCPUs, summing to 15 min.", "r²SCAN single point, 19 runs: from 10 s (24 atoms, 36 k-points) to 18 min (120 atoms, 30 k-points, cell with vacuum) on 16 vCPUs, summing to 71 min.", "r²SCAN single point (24 atoms, 20 k-points): 38 s on 4 vCPUs (Intel Xeon).", "r²SCAN single point, 3 runs (24 atoms): from 22 s (20 k-points) to 56 s (28 k-points) on 4 vCPUs (Intel Xeon), summing to 1.8 min.", "r²SCAN single point (48 atoms, 8 k-points, cell with vacuum): 18 s on 16 vCPUs (AMD EPYC).", "r²SCAN relaxation in a fixed cell (48 atoms, 6 k-points, cell with vacuum, 5 steps): 1.9 min on 4 vCPUs (Intel Xeon 6975P-C).", "r²SCAN relaxation in a fixed cell (72 atoms, 6 k-points, cell with vacuum, 7 steps): 31 s on 16 vCPUs (AMD EPYC).", "r²SCAN single point with band energies (72 atoms, 8 k-points, bands at 18 k-points, cell with vacuum): 2.4 min on 16 vCPUs (Intel Xeon).", "r²SCAN single point with band energies, 2 runs (24 atoms, bands at 1 k-point): 18 s (36 k-points) and 24 s (16 k-points) on 4 vCPUs.", "HSE06 single point with band energies (24 atoms, 36 k-points, bands at 2 k-points): 28 s on 32 vCPUs (AMD EPYC).", "HSE06 single point (48 atoms, 6 k-points, cell with vacuum): 2.3 min on 16 vCPUs (Intel Xeon).", "Together these used 25 vCPU-hours.", "These runs were for 7 cuts of its faces together."]}}